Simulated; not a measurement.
{"formula": "K2AgAs3Se6", "space_group": "P2_1/c", "property": "relaxed structure and formation energy", "method": {"name": "r²SCAN+rVV10", "program": "dft"}, "notes": ["The hull is built from a list of measured and predicted phases of these elements, in the same method. Most of those were relaxed by a learned potential and then loosely by DFT, which in a few left the potential's cell as it was.", "In our tests the cohesive energies of 22 transition metals missed by 0.4 eV per atom on average, and a compound carries its elements' errors in proportion.", "A label such as K1 counts that element's sites, in the structure's order.", "The formation energy is relative to bcc K, fcc Ag, grey As and trigonal Se.", "Our list of phases has no other structure of this formula, so none was compared.", "r²SCAN+rVV10 puts Cu's and Ag's filled d levels too high, so such a compound's gap is typically 0.6 to 1.1 eV too narrow, and can close."], "structure": {"cell": {"a": 12.598, "b": 7.504, "c": 17.93, "beta": 127.96}, "sites": [["K", "4e", 0.0846, 0.1175, 0.2399], ["K", "4e", 0.2813, 0.6331, 0.6133], ["Ag", "4e", 0.0266, 0.0097, 0.4269], ["As", "4e", 0.2816, 0.0919, 0.6575], ["As", "4e", 0.3341, 0.558, 0.3699], ["As", "4e", 0.3863, 0.169, 0.5066], ["Se", "4e", 0.0889, 0.2234, 0.056], ["Se", "4e", 0.1527, 0.6924, 0.229], ["Se", "4e", 0.2158, 0.0943, 0.9196], ["Se", "4e", 0.2522, 0.5844, 0.959], ["Se", "4e", 0.3839, 0.2098, 0.8142], ["Se", "4e", 0.4582, 0.2426, 0.6644]], "relaxed_in": "r²SCAN+rVV10", "before_relaxation": {"source": "a measured one from the Crystallography Open Database", "space_group": "P2_1/c", "cell": {"a": 12.599, "b": 7.498, "c": 17.91, "beta": 127.71}, "sites": [["K", "4e", 0.0852, 0.1125, 0.239], ["K", "4e", 0.2802, 0.6315, 0.6132], ["Ag", "4e", 0.0298, 0.0063, 0.4266], ["As", "4e", 0.2846, 0.0897, 0.6582], ["As", "4e", 0.3346, 0.5562, 0.3696], ["As", "4e", 0.3891, 0.1675, 0.5071], ["Se", "4e", 0.092, 0.2282, 0.0569], ["Se", "4e", 0.1522, 0.6874, 0.2296], ["Se", "4e", 0.2185, 0.0989, 0.9199], ["Se", "4e", 0.2556, 0.586, 0.9604], ["Se", "4e", 0.3842, 0.2097, 0.8137], ["Se", "4e", 0.4585, 0.243, 0.6638]]}}, "values": {"formation_energy_eV_per_atom": -0.533, "energy_above_hull_meV_per_atom": 0, "cohesive_energy_eV_per_atom": 3.07, "band_gap_eV": 1.58, "gap_is_direct": false, "least_direct_gap_eV": 1.65, "density_g_per_cm3": 4.4, "volume_Å3_per_atom": 27.84, "magnetic_order": "none", "dimensions_of_bonding": 3, "is_polar": false, "nearest_neighbours_Å": {"As–Se": 2.33, "Ag–Se": 2.63, "K–Se": 3.32}, "neighbours": {"K1": "7 Se at 3.34 to 3.46 Å [1 more Se at 4.14 Å]", "K2": "8 Se at 3.32 to 3.74 Å and 1 As at 3.53 Å [1 more As at 4.14 Å]", "Ag": "4 Se at 2.63 to 2.78 Å, 1 Ag at 3.08 Å and 1 As at 3.28 Å [1 more As at 3.38 Å]", "As1": "3 Se (1 at 2.39 and 2 at 2.43 Å), 2 Ag at 3.28 and 3.38 Å and 1 K at 3.53 Å", "As2 and As3": "3 Se at 2.33 to 2.49 Å [AsSe₃ trigonal pyramid]", "Se1": "1 As at 2.39 Å, 2 Ag at 2.72 and 2.78 Å and 3 K (1 at 3.32, 1 at 3.42 and 1 at 3.74 Å)", "Se2": "1 As at 2.35 Å, 1 Ag at 2.65 Å (As–Se–Ag 123°) and 3 K (1 at 3.34, 1 at 3.41 and 1 at 3.57 Å)", "Se3": "2 As at 2.44 and 2.47 Å (94° apart) and 3 K (1 at 3.35, 1 at 3.42 and 1 at 3.48 Å)", "Se4": "1 As at 2.33 Å, 1 Ag at 2.63 Å (As–Se–Ag 108°) and 2 K at 3.32 and 3.46 Å", "Se5 and Se6": "2 As at 2.43 to 2.49 Å (95 to 99° apart) and 2 K at 3.35 to 3.61 Å"}, "shortest_distances_of_other_pairs_Å": {"K–Ag": 3.8}, "lowest_mixture_of_other_formulas": [{"formula": "KAsSe2", "space_group": "Cc", "share_of_atoms": 0.667, "formation_energy_eV_per_atom": -0.713, "structure_is_from": "the Materials Project"}, {"formula": "AgAsSe2", "space_group": "R-3", "share_of_atoms": 0.333, "formation_energy_eV_per_atom": -0.141, "structure_is_by_analogy": true}], "energy_above_that_mixture_meV_per_atom": -11}, "measured": ["Measured at an unlisted temperature: a = 12.599 Å, b = 7.498 Å, c = 17.910 Å and β = 127.71° (Wachhold and Kanatzidis, Inorganic Chemistry, 1999; COD 4331388). The relaxed volume is 0.2% smaller. In the measured cell, the relaxed fractional coordinates put every atom within 0.06 Å of its measured place.", "Measured: volume 27.89 Å³/atom (diffraction)."], "notes_on_the_results": {"notes": ["DFT reaches this structure both by itself and after a learned potential has taken the relaxation's first steps. No distortion of lower symmetry was looked for, except any that an order of spins or orbitals brings, so the crystal may be unstable against one.", "Through its 4 Se, Ag shares an edge with 1 Ag, and corners with 4 As. Through its 3 Se, As1 shares corners with 2 Ag and 2 As (As–Se–As 95 to 99°). Through their 3 Se, As2 and As3 each share corners with 1 Ag and 2 As (As–Se–As 94 to 99°). That count leaves out K.", "The relaxed crystal is itself among the listed phases, one from the Materials Project, and the Materials Project or the COD lists a sample in its space group.", "No moments survive from a start with parallel spins.", "The band gap is indirect, from the zone-boundary point k = (0.5, 0, 0) to the zone-boundary point k = (0, 0, 0.5). At their nearest, the two edges' k-points lie 0.25 Å⁻¹ apart. The least direct gap lies at a point near k = (0.3, 0, 0.17). Here k is in the reciprocal axes of the conventional cell."], "on_the_method": {"known_error": "On compounds with a large volume per atom in our tests, it missed measured formation enthalpies by 0.06 eV per atom and volumes by 1.7% on average. Its competing phases and elements may have used any of our builds. Put on one zero, their energies agreed within 0.13 meV per atom in nine of ten, but about one magnetic run in fifty ended in another state."}}, "run_times": {"relaxation_and_ground_state": ["The learned potential PET-MAD, first guess at the structure, which DFT may not use (48 atoms): 14 s on 4 vCPUs (AMD EPYC).", "r²SCAN+rVV10 single point, 3 runs (48 atoms): from 39 s (12 k-points, spin-polarised) to 42 s (32 k-points) on 16 vCPUs (Intel Xeon), summing to 2.0 min.", "r²SCAN+rVV10 relaxation, 2 runs (48 atoms): 33 s (9 k-points, 5 steps) and 1.7 min (12 k-points, 9 steps) on 16 vCPUs (Intel Xeon).", "r²SCAN+rVV10 single point with band energies, 3 runs (48 atoms, 12 k-points): from 62 s (bands at 30 k-points) to 2.1 min (bands at 55 k-points) on 16 vCPUs (Intel Xeon), summing to 4.6 min.", "Together these used 2.4 vCPU-hours."]}}